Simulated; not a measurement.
{"formula": "ScHf2Zr8", "space_group": "P-1", "property": "Bader charges", "method": {"name": "r²SCAN, with Bader's analysis of the density", "program": "our DFT code", "known_error": "In our tests on over 100 crystals, our DFT code's and VASP's mean charges of an element differed by 0.01 e in the median, and by about 0.3 e at most, in perchlorates, where our DFT code's match a calculation with all the electrons."}, "notes": ["Sites are numbered by element in the order of the structure's list, and are given only where an element's atoms differ by 0.05 e or more.", "A Bader charge is not an oxidation state: in a salt it's usually smaller, and in an alloy it also counts how the atoms share the space.", "Our own script averages the atoms' charges, and gives any maximum of the density on a bond between two like atoms of a non-metal or metalloid to those atoms.", "Electrons between the atoms, as in an electride, count as an atom's unless the density has a maximum there.", "The values leave out spin–orbit coupling."], "values": {"mean_charges_e": {"Sc": 1.19, "Hf": -0.89, "Zr": 0.07}, "charges_of_unlike_sites_e": {"Zr1": -0.03, "Zr2": -0.02, "Zr3": 0.07, "Zr4": 0.27}, "mean_basin_volumes_Å3": {"Sc": 14.0, "Hf": 28.7, "Zr": 23.2}}, "structure": {"cell": {"a": 5.377, "b": 5.76, "c": 8.512, "alpha": 92.32, "beta": 102.1, "gamma": 93.38}, "sites": [["Sc", "1a", 0, 0, 0], ["Hf", "2i", 0.4654, 0.3063, 0.1097], ["Zr", "2i", 0.0059, 0.468, 0.8204], ["Zr", "2i", 0.1638, 0.1041, 0.38], ["Zr", "2i", 0.2811, 0.6336, 0.5309], ["Zr", "2i", 0.4235, 0.1728, 0.7465]], "relaxed_in": "r²SCAN", "starting_structure": "a calculated one from the Alexandria database"}, "ground_state": {"method": "r²SCAN", "program": "our DFT code", "energy_above_hull_meV_per_atom": 117, "magnetic_order": "none"}, "run_times": {"this_property": ["Our DFT code, r²SCAN single point with Bader charges (11 atoms, 378 k-points): 54 s on 16 vCPUs (Intel Xeon)."]}}